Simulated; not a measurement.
{"formula": "Y2Ni9Ga", "space_group": "Cmmm", "property": "Bader charges", "method": {"name": "r²SCAN, with Bader's analysis of the density", "program": "our DFT code", "known_error": "In our tests on over 100 crystals, our DFT code's and VASP's mean charges of an element differed by 0.01 e in the median, and by about 0.3 e at most, in perchlorates, where our DFT code's match a calculation with all the electrons."}, "notes": ["Sites are numbered by element in the order of the structure's list, and are given only where an element's atoms differ by 0.05 e or more.", "A Bader charge is not an oxidation state: in a salt it's usually smaller, and in an alloy it also counts how the atoms share the space.", "Our own script averages the atoms' charges, and gives any maximum of the density on a bond between two like atoms of a non-metal or metalloid to those atoms.", "Electrons between the atoms, as in an electride, count as an atom's unless the density has a maximum there."], "caution": "The crystal's structure or ground state is in some doubt; see the notes after the results.", "structure": {"cell": {"a": 4.883, "b": 8.389, "c": 7.909}, "sites": [["Y", "4k", 0, 0, 0.2375], ["Ni", "2b", 0.5, 0, 0], ["Ni", "4e", 0.25, 0.25, 0], ["Ni", "4f", 0.25, 0.25, 0.5], ["Ni", "8n", 0, 0.3312, 0.2483], ["Ga", "2c", 0.5, 0, 0.5]], "relaxed_in": "r²SCAN", "starting_structure": "a calculated one, made by putting other elements into a structure from the Materials Project or the Crystallography Open Database and relaxing it with the learned potential PET-OMat"}, "values": {"mean_charges_e": {"Y": 1.72, "Ni": -0.39, "Ga": 0.07}, "charges_of_unlike_sites_e": {"Ni1": -0.35, "Ni2": -0.37, "Ni3": -0.4, "Ni4": -0.41}, "mean_basin_volumes_Å3": {"Y": 14.2, "Ni": 13.3, "Ga": 14.1}}, "ground_state": {"method": "r²SCAN", "program": "our DFT code", "energy_above_hull_meV_per_atom": 4, "magnetic_order": "ferromagnetic"}, "notes_on_the_results": {"notes": ["The remaining notes are on the crystal's structure and ground state.", "DFT often gives a metal weak moments that the real one lacks, so this one's may not be real."]}, "run_times": {"this_property": ["Our DFT code, r²SCAN single point with Bader charges (12 atoms, 600 k-points, spin-polarised): 60 s on 16 vCPUs (AMD EPYC)."]}}